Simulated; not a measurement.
{"formula": "LiBC4O8", "space_group": "Pnma", "property": "refractive index and optical absorption", "method": {"name": "r²SCAN by independent particles, moved to HSE06's gap, without excitons, local fields, phonons or spin–orbit coupling", "program": "dft", "known_error": "In our tests on 54 crystals with direct gaps over 1.2 eV, it missed the refractive index measured below the gap by 3% on average, while Abbe numbers were about a quarter too high, and absorption near the edge was often only half the measured."}, "notes": ["Local fields, which are strong in a molecule or a molecular ion, would lower the index most along its bonds, and can halve the birefringence, though they hardly changed a carbonate's.", "Coordinates of k are in the reciprocal axes of the conventional cell.", "The remaining notes are on the crystal's structure and ground state.", "The gap in r²SCAN is typically 20 to 30% too narrow, by our tests."], "values": {"refractive_index_at_long_wavelengths": 1.58, "electronic_permittivity": 2.48, "refractive_index_at_589_nm": 1.59, "refractive_index_at_589_nm_by_polarisation": {"along a": 1.67, "along b": 1.5, "along c": 1.6}, "birefringence_at_long_wavelengths": 0.155, "birefringence_at_589_nm": 0.165, "abbe_number": 50, "onset_of_direct_absorption_at_1_per_μm_eV": 5.43, "onset_above_band_gap_eV": 0.16, "onset_of_direct_absorption_at_10_per_μm_eV": 6.08, "direct_absorption_at_589_nm_per_μm": 0, "efficiency_of_an_ideal_solar_cell_0.5_μm_thick_by_direct_absorption_percent": 0.0}, "structure": {"cell": {"a": 6.428, "b": 7.476, "c": 13.188}, "sites": [["Li", "4c", 0.0213, 0.25, 0.1817], ["B", "4c", 0.0927, 0.25, 0.5414], ["C", "4c", 0.2607, 0.25, 0.0178], ["C", "4c", 0.4117, 0.25, 0.1069], ["C", "8d", 0.1477, 0.6466, 0.1446], ["O", "4c", 0.0732, 0.25, 0.0276], ["O", "4c", 0.1013, 0.25, 0.428], ["O", "4c", 0.3557, 0.25, 0.1948], ["O", "4c", 0.368, 0.25, 0.934], ["O", "8d", 0.0311, 0.5485, 0.1891], ["O", "8d", 0.1985, 0.0949, 0.584]], "relaxed_in": "r²SCAN", "starting_structure": "a measured one from the Crystallography Open Database"}, "ground_state": {"method": "r²SCAN", "program": "dft", "energy_above_hull_meV_per_atom": 115, "magnetic_order": "none"}, "notes_on_the_results": {"notes": ["Every transition is moved up by 1.34 eV, which makes the least direct gap 5.30 eV, as in HSE06. The band gap in HSE06 is 5.27 eV, and without phonons nothing is absorbed between the two.", "The transition across r²SCAN's least direct gap, at a point near k = (0, 0.34, 0), is forbidden or nearly so: its Kane energy 2|p|²/m is under 0.01 eV. The first transition at that point whose mean Kane energy is 1 eV or more lies 1.65 eV higher.", "Some polarisation reaches 1 per μm at 5.40 eV, and at 5.50 eV all of them do, a spread of 0.10 eV. By axis, it is first reached at 5.50 eV along a, 5.40 eV along b and 5.49 eV along c.", "Up to 12 eV, the mean ε₂, smoothed by 0.1 eV, has 7 peaks, of which the lowest in energy and the most prominent are 0.44 at 6.1 eV, 2.4 at 7.0 eV, 2.8 at 7.6 eV and 3.1 at 10.3 eV.", "The onsets share the error of HSE06's gap. In our tests on crystals other than halides to which it gave 4 to 6 eV, HSE06 missed 14 measured band gaps by 0.4 eV on average, nearly always too narrow, and 28 edges of absorption by as much, either way."]}, "run_times": {"this_property": ["HSE06 single point with band energies (56 atoms, 8 k-points, bands at 6 k-points): 31 s on 16 vCPUs (AMD EPYC).", "r²SCAN single point with independent-particle optics (56 atoms, 36 k-points, 18-point k-mesh for the optics, 286 bands, k·p interpolation between the k-points): 43 s on 16 vCPUs (AMD EPYC).", "r²SCAN single point with independent-particle optics (56 atoms, 36 k-points, 1 k-point for the optics, 89 empty bands): 16 s on 16 vCPUs (AMD EPYC).", "Together these used 24 vCPU-minutes."]}}